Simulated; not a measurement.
{"formula": "VSF3", "space_group": "P2_1/c", "property": "lattice thermal conductivity", "of": {"temperature_K": 600}, "method": {"name": "the phonons' Boltzmann equation with three-phonon, four-phonon and isotope scattering but none by spins, and wave-like tunnelling between branches, on forces from r²SCAN+U", "program": "The DFT code, phono3py 4.13 and FourPhonon 1.3, with our own scripts for the force constants", "known_error": "In our tests near 300 K, some in PBEsol, crystals that were too anharmonic for this method or had imaginary modes came out at 0.3 to 4 times the measured value."}, "notes": ["The crystal is taken as perfectly ordered, and any mixing of its elements on one kind of site, as in a solid solution, would usually lower the conductivity, and greatly if their masses differ widely.", "The forces are those of the antiferromagnetic state that was calculated, at 0 K. Heat that the spins carry is left out, and so is their scattering of phonons. That scattering would lower the lattice's part, above all where the spins are disordered. In our test at 300 K, MnF₂, MnO and MnTe, and NiO and Fe₂O₃ with a U, came out at 0.7 to 1.4 times their measured conductivities, but Cr₂O₃ at 3.4 times.", "An element's sites are numbered in the order in which the structure lists them.", "Wavevectors q are in the reciprocal axes of the conventional cell.", "The remaining notes are on the crystal's structure and ground state.", "In our tests on five chlorides and bromides, the gap in r²SCAN with a U was up to 1.5 eV too narrow. We have tested no fluoride, whose gap may be several eV too narrow.", "r²SCAN+U can choose the wrong magnetic order, or give one to a crystal that really has none."], "caution": "Some of these results are doubtful; see the notes after them.", "values": {"conductivity_W_per_m_K": null}, "structure": {"cell": {"a": 6.024, "b": 5.173, "c": 9.86, "beta": 105.87}, "sites": [["V", "4e", 0.1365, 0.1208, 0.393], ["S", "4e", 0.4147, 0.077, 0.0576], ["F", "4e", 0.0645, 0.1033, 0.7629], ["F", "4e", 0.1306, 0.6713, 0.0269], ["F", "4e", 0.3846, -0.0065, 0.3477]], "relaxed_in": "r²SCAN+U (U = 1 eV on V)", "starting_structure": "a calculated one from the Open Quantum Materials Database"}, "ground_state": {"method": "r²SCAN+U", "program": "dft", "energy_above_hull_meV_per_atom": 275, "magnetic_order": "antiferromagnetic"}, "notes_on_the_results": {"notes": ["The conductivity isn't settled, since at 600 K the calculated widths of its phonons are on average 10.1% of their frequencies, and we trust this perturbation theory only up to 8%. Without four-phonon scattering, whose calculated rates are unsure once they are so high, the mean width would be 6.1%. The fitted force constants give no imaginary phonon.", "The solution itself came to 1.12 W/(m K), as a mean over directions. That and the figures below may be far off, and count as no values. In our tests, crystals that were too anharmonic mostly came out at 0.4 to 0.9 times their measured conductivities, but CuI at 4 times. The force constants were fitted to the forces in 70 randomly displaced supercells, with Born charges found by perturbation theory with PBEsol+U, on the crystal as relaxed in that, with a U of 2.4 eV on V.", "By direction, the solution came to 0.88 W/(m K) along a, 1.25 along b and 1.21 along c, and its principal values are 0.88, 1.24 and 1.25. The lowest lies 1° from a.", "The heat capacity is 2.66 MJ/(m³ K). In displacements as large as classical thermal motion's, the cubic forces are 27% of the harmonic ones. The strongest bonds set that figure, which says little of a loosely held atom. Over all the modes, most of which carry little heat, the phonons' widths are on average 10.1% of their frequencies, and would be 6.1% without four-phonon scattering. Four-phonon collisions make 26% of the scattering of those that carry the heat.", "Half of the heat is carried by phonons below 46 cm⁻¹, and nine tenths below 193, in a spectrum that reaches 677 and whose widest gap runs from 369 to 415. Half is carried by free paths of over 4.3 nm, in modes that hold 0.82% of the heat capacity. Half is carried by phonons that are faster than 2.3 km/s, and half by those that live longer than 1.7 ps. These medians follow whichever modes still carry the heat, so more scattering can raise them.", "By frequency, in steps of 50 cm⁻¹ from zero, the shares of the heat are 55, 23, 7, 5, 3, 2 and 0%, with 5% above 350. By branch, counted from the lowest at each wavevector, the first 6 carry 23, 25, 20, 4, 4 and 2%, and the other 54 together 23%.", "These are the 8 modes with the largest shares of the heat on this mesh of 315 wavevectors, each with its number of equivalent wavevectors, its frequency, speed and lifetime, and their joint share: branch 3 at q = (0, 0, 1/5), ×2, 33 cm⁻¹, 4.8 km/s, 5.9 ps, 3.5%; branch 2 at q = (0, 0, 1/5), ×2, 19 cm⁻¹, 3.0 km/s, 13 ps, 3.0%; branch 1 at q = (1/7, 0, 0), ×2, 15 cm⁻¹, 2.8 km/s, 12 ps, 2.8%; branch 2 at q = (1/7, 1/9, 0), ×4, 24 cm⁻¹, 2.5 km/s, 8.2 ps, 2.6%; branch 3 at q = (0, 1/9, 1/5), ×4, 47 cm⁻¹, 4.3 km/s, 2.8 ps, 2.4%; branch 1 at q = (0, 1/9, 0), ×2, 18 cm⁻¹, 2.5 km/s, 13 ps, 2.2%; branch 3 at q = (0, 1/9, 0), ×2, 33 cm⁻¹, 4.5 km/s, 3.9 ps, 2.1%; branch 2 at q = (0, 1/9, 1/5), ×4, 30 cm⁻¹, 2.9 km/s, 5.2 ps, 2.1%. The modes nearest Γ also stand for the longer waves that the mesh misses, so their shares, and those of the lowest frequencies, depend on the mesh. The four-phonon rates are sampled at random, so the lifetime and share of a mode that is scattered mostly that way can be far off.", "It would be 22% higher without four-phonon scattering, the same with one isotope of each element, and the same by relaxation times, which treat every collision as resisting the flow. Tunnelling between modes gives 49% of it, or 0.55 W/(m K), which is left out of the shares of the heat above. Our own correction for the longest sound waves, which phono3py's mesh samples poorly, gives 8% of the conductivity. In grains of 100 nm, whose walls scatter every phonon, it is 1.07 W/(m K), or 96% as much. That includes 0.55 W/(m K) of tunnelling, which was calculated again with the walls' scattering added to the modes' widths. Of the heat in those grains, tunnelling aside, half is carried below 49 cm⁻¹ and nine tenths below 207, and the lowest three branches carry 64%. With tunnelling, the conductivity within such a grain is 0.83 W/(m K) along a, 1.20 along b and 1.14 along c. Tunnelling isn't calculated again for the mean values without four-phonon scattering and with one isotope of each element, but is held at 0.55 W/(m K).", "By the fitted force constants, the lowest optical mode at Γ is 75 cm⁻¹, with 71% of its kinetic energy on F (53% on F1 and 11% on F2) and 26% on V; and the lowest mode of the waves that double the cell, at q = (1/2, 0, 0), is 23 cm⁻¹, moving the atoms mostly along c, with 54% of its kinetic energy on F (29% on F1 and 20% on F2) and 39% on V. Under 40 cm⁻¹ the fit can be off by tens of cm⁻¹, and can hide a weak instability. A mode can be low because its atoms are heavy, so these shares needn't show which atom is held most loosely.", "At 600 K its phonons are strongly damped. Heat then also shifts their frequencies, which is left out, and can change the value by a third or more.", "A separate calculation of its harmonic spectrum, by frozen waves, found no imaginary mode at its own wavevectors.", "The remaining notes are on the crystal's structure and ground state.", "The crystal's relaxation moved far from the starting structure."]}, "run_times": {"this_property": ["Drawing of randomly displaced supercells: 2 s on 4 vCPUs (AMD EPYC).", "r²SCAN+U single point, 74 runs (spin-polarised): from 25 s (80 atoms, 4 k-points) to 5.0 min (100 atoms, 4 k-points) on 16 vCPUs, summing to 89 min.", "PBEsol+U single point, 4 runs (20 atoms, spin-polarised): from 13 s (18 k-points, light settings) to 21 s (36 k-points) on 4 vCPUs (AMD EPYC), summing to 66 s.", "PBEsol+U single point (20 atoms, 140 k-points, spin-polarised): 18 s on 16 vCPUs (AMD EPYC).", "PBEsol+U search for the lowest filling of the orbitals, 2 runs (20 atoms, 12 k-points, spin-polarised, light settings): 16 to 73 s each on 4 vCPUs (AMD EPYC).", "PBEsol+U relaxation (20 atoms, 72 k-points, spin-polarised, 8 steps): 28 s on 16 vCPUs (AMD EPYC).", "PBEsol+U single point with band energies, 2 runs (20 atoms, 140 k-points, spin-polarised): 29 s (bands at 34 k-points) and 36 s (bands at 94 k-points) on 16 vCPUs (AMD EPYC).", "PBEsol+U DFPT permittivity and Born charges with their ground state (20 atoms, 90 k-points, further k-points of its own for the field's response, spin-polarised): 79 s on 16 vCPUs (AMD EPYC).", "phono3py and FourPhonon, phonon Boltzmann transport with three-phonon scattering and randomly sampled four-phonon processes, after a fit of force constants to given forces (20 atoms, 315 three-phonon q-points): 4.7 min on 16 vCPUs (Intel Xeon).", "Together these used 26 vCPU-hours."]}}